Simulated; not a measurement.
{"formula": "Bi", "space_group": "R-3m", "property": "Bader charges", "method": {"name": "r²SCAN+rVV10, with Bader's analysis of the density", "program": "our DFT code", "known_error": "In our tests on over 100 crystals, our DFT code's and VASP's mean charges of an element differed by 0.01 e in the median, and by about 0.3 e at most, in perchlorates, where our DFT code's match a calculation with all the electrons."}, "notes": ["A Bader charge is not an oxidation state: in a salt it's usually smaller, and in an alloy it also counts how the atoms share the space.", "Our own script averages the atoms' charges, and gives any maximum of the density on a bond between two like atoms of a non-metal or metalloid to those atoms.", "Electrons between the atoms, as in an electride, count as an atom's unless the density has a maximum there.", "The values leave out spin–orbit coupling."], "values": {"mean_charges_e": {"Bi": 0.0}, "mean_basin_volumes_Å3": {"Bi": 35.5}}, "structure": {"cell": {"a": 4.52, "c": 12.04}, "sites": [["Bi", "6c", 0, 0, 0.2337]], "relaxed_in": "r²SCAN+rVV10", "starting_structure": "a measured one from the Crystallography Open Database"}, "ground_state": {"method": "r²SCAN+rVV10", "program": "our DFT code", "energy_above_hull_meV_per_atom": 0, "magnetic_order": "none"}, "run_times": {"this_property": ["Our DFT code, r²SCAN+rVV10 single point with Bader charges (2 atoms, 15×15×15 k-mesh): 8 s on 4 vCPUs (AMD EPYC)."]}}